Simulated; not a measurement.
{"formula": "La3Mg7Cu4", "space_group": "C2/m", "property": "orbital make-up of the electronic states", "method": {"name": "r²SCAN, with Löwdin's projections of the states", "program": "our DFT code", "known_error": "In our tests on 61 crystals, our DFT code and VASP agreed within 0.05 eV on a centre and 1 point on a share nine times in ten, but another choice of orbitals often changes a share by 10 to 60% of itself, and typically moves a centre by 0.1 eV, or by 0.3 for an early metal's d and 0.7 for a metal's p."}, "notes": ["Our DFT code projects the states on free atoms' orbitals, made orthogonal by Löwdin's method, and our own script averages over energy, so counts and shares are approximate.", "A shell's centre is the mean energy of the middle 80% of its filled states, over all its element's atoms, and its marks are the means around their 10% and 90% points. Its count includes its share of the bonds, so a formally empty shell has one too.", "Energies are from the Fermi level, and states are counted down to −12 eV, or −17 for La 5d. A shell may have gaps between its marks, so its centre is a mean and needn't be a level. Weight in a distant band can pull a mark far out, and the centre too.", "Densities of states are of both spins, and are converged to about 5%, except beside narrow peaks and in dips. Those at the Fermi level are averaged over about 0.1 eV, so beside a steep edge they take in its tail.", "The d shell of La is wide enough to take in part of the neighbours' states, so its weight in the filled states and at the Fermi level can be too high.", "The f shell of La is empty in the free atom, so its count is mixed in from other states, and its weight in the filled states and at the Fermi level depends much on the projection."], "caution": "Some of these results are doubtful; see the notes after them.", "structure": {"cell": {"a": 16.156, "b": 4.578, "c": 10.11, "beta": 122.68}, "sites": [["La", "2a", 0, 0, 0], ["La", "4i", 0.3054, 0, 0.2893], ["Mg", "2c", 0, 0, 0.5], ["Mg", "4i", 0.1645, 0, 0.4288], ["Mg", "4i", 0.3225, 0, 0.9829], ["Mg", "4i", 0.487, 0, 0.703], ["Cu", "4i", 0.1142, 0, 0.8293], ["Cu", "4i", 0.3314, 0, 0.7241]], "relaxed_in": "r²SCAN", "starting_structure": "a calculated one from the Alexandria database"}, "values": {"filled_shells": {"La 5d": {"electrons_per_atom": 2.9, "centre_eV": -1.68, "lower_mark_eV": -4.0, "upper_mark_eV": -0.2}, "La 4f": {"electrons_per_atom": 0.1, "centre_eV": -1.24, "lower_mark_eV": -3.2, "upper_mark_eV": -0.1}, "Cu 3d": {"electrons_per_atom": 9.8, "centre_eV": -3.09, "lower_mark_eV": -3.4, "upper_mark_eV": -2.8}}, "states_at_the_fermi_level_per_eV_per_atom": 0.71, "mean_states_per_eV_per_atom_in_ranges_from_the_fermi_level": {"−1.5 to 0 eV": 0.51, "−0.3 to 0 eV": 0.69, "0 to 0.3 eV": 0.72, "0 to 1.5 eV": 0.66}, "shares_at_the_fermi_level_percent": {"La 5d": 48, "La 4f": 4, "Cu 3d": 3, "the rest": 45}, "states_at_the_fermi_level_per_eV_per_atom_of_its_element": {"La 5d": 1.6, "La 4f": 0.13, "Cu 3d": 0.075}}, "ground_state": {"method": "r²SCAN", "program": "our DFT code", "energy_above_hull_meV_per_atom": 57, "magnetic_order": "none"}, "notes_on_the_results": {"notes": ["Within 1.5 eV of the Fermi level the density of states, per eV and atom and averaged over about 0.1 eV, is highest (0.84) at +0.80 eV. Within 1.5 eV of the Fermi level it is lowest (0.37) at −1.40 eV.", "The rest of the states lies in shells that aren't named, such as most elements' outer s, or in no orbital, as between the atoms. At the Fermi level it is so large that the named shells are a poor description. Most metals' empty p shells aren't projected on, so their neighbours' counts and shares take in part of that weight."]}, "run_times": {"this_property": ["Our DFT code, r²SCAN single point with density of states (14 atoms, 9×9×9 k-mesh, 16×16×16 k-mesh for the density of states): 3.9 min on 16 vCPUs (Intel Xeon)."]}}